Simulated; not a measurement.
{"reaction": "TiCp2(OtBu)2 → TiCp2(OH)(OtBu) + Me2C=CH2", "what": "Loss of an alkene from OtBu in bis(tert-butoxo)bis(cyclopentadienyl)titanium, in the gas", "ligands": {"Cp": "cyclopentadienyl", "OtBu": "tert-butoxo", "OH": "hydroxo"}, "about": "Each species is calculated as one uncharged molecule in vacuum, in its lowest form found, whatever its form in a real solid, liquid or vapour. Molecules are chosen to fill series, and some have never been made.", "series": ["Loss of an alkene from OtBu in MCp2(OtBu)2, in the gas"], "method": {"program": "The DFT code, in Gaussian basis sets, with all electrons and scalar relativity (X2C).", "structures": "Shapes, conformers and spins were searched with the learned potential OrbMol-v2. The lowest few of each spin were then relaxed in PBE0-D3(BJ), which also gave the harmonic vibrations. That used x2c-TZVPPall on C and H, and the energies' basis on other atoms.", "energies": "Single points on those structures, each with a search for lower electronic states, in x2c-TZVPPall (quadruple zeta from K on) with added diffuse functions, and with no counterpoise correction. Open shells are unrestricted, and so is a singlet where that lowers it. Each species has the spin that is lowest in ωB97M-V, which is the main method. ωB97M(2) is a double hybrid.", "thermal_terms": "An ideal gas at 1 bar, of rigid rotors with PBE0-D3(BJ)'s unscaled harmonic vibrations. The entropy of modes under about 100 cm⁻¹ is damped by Grimme's formula. Only one conformer counts, so entropies and free energies of floppy molecules are rough. All the methods share these terms, and the spin–orbit shift.", "charges_and_bond_orders": "Intrinsic charges and spin populations come from the DFT code's own form of intrinsic atomic orbitals, and bond orders are Wiberg–Mayer indices in similar orbitals.", "spin_orbit_coupling": "Only degenerate radicals' first-order lowering is counted, from their PBE0 orbitals, or for a free atom from the DFT code's built-in PBE atom."}, "check_against_measurements": "This kind of step is unchecked, as the check had no such case. On 16 measured enthalpies of reductive elimination (of H2, CH4, SiH4 or a halogen, mostly from groups 13 and 14), ωB97M-V is off by a mean of 11 kJ/mol (3.7%), and passes the marks that were set beforehand.", "check_of_the_search": "Of 139 random reactions that were searched again, with 2.5 times the effort and other random starts, 0 of 263 species and 2 of 32 saddles came out over 4 kJ/mol lower. The largest fall in a barrier was 41 kJ/mol (13%). The reaction enthalpies moved by a mean of 0.1 kJ/mol (0.04%). That leaves out 1 whose repeat hadn't ended.", "products_less_reactants": {"enthalpy_at_298_K_kJ_per_mol": {"ωB97M-V": 60.4, "PBE0-D3(BJ)": 65.8, "r²SCAN-D4": 60.6, "ωB97M(2)": 63.5}, "agreement": "The 4 values agree on its sign. They span 5 kJ/mol, or 9% of ωB97M-V's.", "its_parts_kJ_per_mol": {"ωB97M-V electronic energy": 69.0, "spin–orbit shift": 0.0, "PBE0-D3(BJ) zero-point energy": -9.6, "heating to 298 K": 1.0}, "PBE0-D3(BJ)_entropy_at_298_K_J_per_mol_K": 188, "ωB97M-V_Gibbs_energy_at_1_bar_kJ_per_mol": {"298 K": 4, "500 K": -36, "700 K": -76}, "D3(BJ)_dispersion's_part_of_PBE0's_value_kJ_per_mol": 28.5}, "barrier": {"path": "One step, in the reactant's spin, in which a hydrogen moves from the alkyl group's second carbon to the ligand's donor atom, whose bond to that group breaks. No other mechanism was searched, and one may be faster.", "search": "It's the lowest found in 48 tries with the learned potential OrbMol-v2, refined in PBE0-D3(BJ). It was followed downhill to both sides in PBE0-D3(BJ) too.", "check_against_measurements": "This kind of step is unchecked, as the check had no such case. A check on 9 measured activation energies (of β-hydride elimination from alkyls of B, Al and Ga, and of the decay of SiH4, Si2H6 and GeH4) missed its marks, as only 5 gave a saddle in PBE0. With ωB97M-V added for such saddles, 9 of the same cases give one, and ωB97M-V is off by a mean of 10 kJ/mol (6.3%), and most on Si2H6, whose saddle lies under its products. Its changes between like molecules are 83% off, and too few are clear for a verdict.", "from_the_separate_reactants_to_the_saddle_without_tunnelling": {"enthalpy_at_298_K_kJ_per_mol": {"ωB97M-V": 233.7, "PBE0-D3(BJ)": 228.9, "r²SCAN-D4": 209.4, "ωB97M(2)": 230.4}, "agreement": "The 4 values agree on its sign. They span 24 kJ/mol, or 10% of ωB97M-V's.", "its_parts_kJ_per_mol": {"ωB97M-V electronic energy": 252.4, "spin–orbit shift": 0.0, "PBE0-D3(BJ) zero-point energy": -19.6, "heating to 298 K": 0.9}, "PBE0-D3(BJ)_entropy_at_298_K_J_per_mol_K": 9, "ωB97M-V_Gibbs_energy_at_1_bar_kJ_per_mol": {"298 K": 231, "500 K": 229, "700 K": 227}, "D3(BJ)_dispersion's_part_of_PBE0's_value_kJ_per_mol": -2.0}, "saddle_in_PBE0-D3(BJ)": {"imaginary_wavenumber_cm⁻¹": 1247, "breaking": [{"bond": "C–H", "length_Å": 1.226, "order": 0.55}, {"bond": "O–C", "length_Å": 2.228, "order": 0.21}], "forming": [{"bond": "O–H", "length_Å": 1.466, "order": 0.23}], "moving_hydrogen's_intrinsic_charge_e": 0.32, "centre's_intrinsic_charge_e": 1.37, "atoms_Å": "Ti 0.000 0.000 0.000; C 0.881 1.948 -1.334; C -0.226 2.412 -0.623; C -1.366 1.706 -1.081; C -0.951 0.843 -2.111; C 0.437 0.965 -2.250; H 1.899 2.274 -1.197; H -0.207 3.155 0.158; H -2.377 1.827 -0.727; H -1.580 0.141 -2.632; H 1.064 0.387 -2.910; C 0.477 -0.346 2.427; C 0.197 1.027 2.254; C -1.155 1.137 1.879; C -1.694 -0.157 1.781; C -0.684 -1.072 2.141; H 1.432 -0.770 2.688; H 0.891 1.842 2.386; H -1.685 2.055 1.683; H -2.696 -0.408 1.469; H -0.771 -2.145 2.121; C 0.610 -3.820 -0.026; C 0.066 -3.403 -1.333; C -1.273 -3.688 -1.689; C 1.014 -2.839 -2.310; O -0.742 -1.444 -0.643; H -0.179 -4.053 0.685; H 1.201 -4.730 -0.195; H 1.274 -3.053 0.371; H -1.473 -2.561 -1.248; H -1.515 -3.693 -2.746; H -1.811 -4.398 -1.071; H 1.684 -3.649 -2.626; H 0.509 -2.442 -3.188; H 1.616 -2.065 -1.829; C 3.757 -1.669 0.650; C 3.152 -0.396 0.058; C 3.784 -0.135 -1.309; C 3.453 0.778 0.988; O 1.778 -0.599 -0.092; H 4.833 -1.561 0.806; H 3.291 -1.898 1.610; H 3.594 -2.514 -0.023; H 3.378 0.769 -1.761; H 4.867 -0.018 -1.223; H 3.587 -0.971 -1.984; H 2.975 1.688 0.625; H 4.529 0.953 1.047; H 3.085 0.582 1.995"}}, "rates": {"method": "Transition-state theory for this one path, with no tunnelling or recrossing. It's capped where the step or its reverse would outrun the collisions of hard spheres 5 Å across. It's the forward rate alone, in the high-pressure limit, so a small molecule at a reactor's pressure can be far slower, and a surface far faster. The rates aren't checked against measurements, and an error of 10 kJ/mol changes one 8-fold at 300 °C. The methods share their entropies, whose error can be tenfold too, and isn't in the spread.", "200 °C": {"log10_of_the_rate_per_s": {"ωB97M-V": -12.3, "PBE0-D3(BJ)": -11.8, "r²SCAN-D4": -9.6, "ωB97M(2)": -11.9}, "spread_across_methods_in_powers_of_ten": 2.7, "in_ωB97M-V": {"set_by": "the saddle", "ΔH_kJ_per_mol": 234, "log10_of_the_prefactor_of_exp(−ΔH/RT)_per_s": 13.5}}, "300 °C": {"log10_of_the_rate_per_s": {"ωB97M-V": -7.7, "PBE0-D3(BJ)": -7.3, "r²SCAN-D4": -5.5, "ωB97M(2)": -7.4}, "spread_across_methods_in_powers_of_ten": 2.2, "in_ωB97M-V": {"set_by": "the saddle", "ΔH_kJ_per_mol": 234, "log10_of_the_prefactor_of_exp(−ΔH/RT)_per_s": 13.6}}, "400 °C": {"log10_of_the_rate_per_s": {"ωB97M-V": -4.5, "PBE0-D3(BJ)": -4.1, "r²SCAN-D4": -2.6, "ωB97M(2)": -4.2}, "spread_across_methods_in_powers_of_ten": 1.9, "in_ωB97M-V": {"set_by": "the saddle", "ΔH_kJ_per_mol": 234, "log10_of_the_prefactor_of_exp(−ΔH/RT)_per_s": 13.7}}}, "species": [{"species": "TiCp2(OtBu)2", "name": "bis(tert-butoxo)bis(cyclopentadienyl)titanium", "formula": "C18H28O2Ti", "spin": "singlet", "starts_relaxed": {"by the learned potential": 48, "by DFT, until clearly higher": 2}, "in_PBE0-D3(BJ)": {"bonds_to_the_centre": [{"ligand": "Cp", "count": 1, "binds": "by 5 of its 5 possible donor atoms", "distances_Å": {"Ti–C": [2.422, 2.453, 2.455, 2.467, 2.473]}, "sum_of_those_bonds'_orders": 1.11, "ligand's_intrinsic_charge_e": -0.33}, {"ligand": "Cp", "count": 1, "binds": "by 5 of its 5 possible donor atoms", "distances_Å": {"Ti–C": [2.438, 2.451, 2.453, 2.476, 2.477]}, "sum_of_those_bonds'_orders": 1.1, "ligand's_intrinsic_charge_e": -0.33}, {"ligand": "OtBu", "count": 1, "distances_Å": {"Ti–O": 1.829}, "bond_order": 0.91, "relaxed_force_constant_N_per_m": 238, "ligand's_intrinsic_charge_e": -0.37}, {"ligand": "OtBu", "count": 1, "distances_Å": {"Ti–O": 1.81}, "bond_order": 0.97, "relaxed_force_constant_N_per_m": 289, "ligand's_intrinsic_charge_e": -0.34}], "angles_degrees": {"Cp–Ti–Cp": [127], "Cp–Ti–O": [105, 107, 108], "O–Ti–O": [99]}, "centre's_charge_e": {"intrinsic": 1.38, "Bader": 2.09}, "dipole_moment_D": 1.0, "highest_filled_level_eV": -5.77, "orbital_gap_eV": 4.75, "zero_point_energy_kJ_per_mol": 1105.3, "entropy_at_298_K_J_per_mol_K": 659, "strongest_harmonic_infrared_bands_[cm⁻¹,km/mol]": [[814, 245], [1032, 296], [1061, 293], [1215, 287], [1236, 324]], "atoms_Å": "Ti 0.000 0.000 0.000; C 0.734 1.907 -1.393; C -0.450 2.289 -0.756; C -1.492 1.455 -1.233; C -0.939 0.588 -2.190; C 0.435 0.845 -2.276; H 1.709 2.329 -1.214; H -0.545 3.073 -0.022; H -2.527 1.490 -0.933; H -1.471 -0.195 -2.704; H 1.148 0.299 -2.871; C 0.432 -0.158 2.434; C -0.002 1.152 2.148; C -1.352 1.072 1.742; C -1.724 -0.280 1.723; C -0.617 -1.039 2.161; H 1.425 -0.443 2.740; H 0.585 2.053 2.241; H -1.984 1.902 1.475; H -2.673 -0.675 1.397; H -0.567 -2.114 2.206; C 0.260 -3.793 -0.168; C -0.347 -2.844 -1.197; C -1.669 -3.403 -1.710; C 0.625 -2.653 -2.356; O -0.621 -1.625 -0.565; H -0.446 -3.969 0.645; H 0.511 -4.755 -0.619; H 1.168 -3.355 0.250; H -2.370 -3.522 -0.882; H -2.112 -2.720 -2.438; H -1.527 -4.373 -2.189; H 0.867 -3.613 -2.818; H 0.193 -2.007 -3.121; H 1.547 -2.196 -1.996; C 3.683 -1.548 0.733; C 3.165 -0.254 0.113; C 3.766 -0.074 -1.278; C 3.536 0.935 0.994; O 1.775 -0.353 0.008; H 4.768 -1.519 0.850; H 3.233 -1.708 1.713; H 3.427 -2.397 0.097; H 3.418 0.852 -1.736; H 4.856 -0.040 -1.226; H 3.480 -0.906 -1.924; H 3.126 1.857 0.581; H 4.620 1.040 1.061; H 3.143 0.810 2.004"}}, {"species": "TiCp2(OH)(OtBu)", "name": "(tert-butoxo)bis(cyclopentadienyl)(hydroxo)titanium", "formula": "C14H20O2Ti", "spin": "singlet", "starts_relaxed": {"by the learned potential": 40, "by DFT, until clearly higher": 2}, "in_PBE0-D3(BJ)": {"bonds_to_the_centre": [{"ligand": "Cp", "count": 1, "binds": "by 5 of its 5 possible donor atoms", "distances_Å": {"Ti–C": [2.397, 2.426, 2.429, 2.43, 2.432]}, "sum_of_those_bonds'_orders": 1.18, "ligand's_intrinsic_charge_e": -0.27}, {"ligand": "Cp", "count": 1, "binds": "by 5 of its 5 possible donor atoms", "distances_Å": {"Ti–C": [2.422, 2.434, 2.435, 2.452, 2.459]}, "sum_of_those_bonds'_orders": 1.13, "ligand's_intrinsic_charge_e": -0.32}, {"ligand": "OH", "count": 1, "distances_Å": {"Ti–O": 1.882}, "bond_order": 0.89, "relaxed_force_constant_N_per_m": 245, "ligand's_intrinsic_charge_e": -0.43}, {"ligand": "OtBu", "count": 1, "distances_Å": {"Ti–O": 1.821}, "bond_order": 0.94, "relaxed_force_constant_N_per_m": 253, "ligand's_intrinsic_charge_e": -0.37}], "angles_degrees": {"Cp–Ti–Cp": [129], "Cp–Ti–O": [102, 105, 108, 110], "O–Ti–O": [98]}, "centre's_charge_e": {"intrinsic": 1.39, "Bader": 2.07}, "dipole_moment_D": 0.91, "highest_filled_level_eV": -5.98, "orbital_gap_eV": 4.92, "zero_point_energy_kJ_per_mol": 812.4, "entropy_at_298_K_J_per_mol_K": 557, "strongest_harmonic_infrared_bands_[cm⁻¹,km/mol]": [[547, 88], [734, 99], [822, 249], [1041, 299], [1225, 328]], "atoms_Å": "Ti 0.000 0.000 0.000; C 2.337 0.605 -0.263; C 1.943 -0.131 -1.397; C 1.683 -1.458 -0.978; C 1.855 -1.516 0.408; C 2.259 -0.235 0.853; H 2.572 1.656 -0.254; H 1.882 0.244 -2.406; H 1.375 -2.271 -1.615; H 1.660 -2.367 1.041; H 2.410 0.052 1.880; C -2.161 -1.161 -0.170; C -1.305 -1.710 -1.138; C -1.020 -0.697 -2.083; C -1.693 0.468 -1.687; C -2.394 0.186 -0.498; H -2.534 -1.682 0.697; H -0.936 -2.723 -1.151; H -0.395 -0.801 -2.956; H -1.627 1.431 -2.166; H -2.963 0.895 0.082; O -0.292 -0.484 1.796; H -1.197 -0.380 2.089; C 0.432 4.101 0.089; C -0.042 2.958 0.978; C -1.436 3.259 1.521; C 0.924 2.748 2.138; O -0.135 1.807 0.184; H -0.264 4.247 -0.739; H 0.502 5.033 0.654; H 1.416 3.877 -0.326; H -2.141 3.388 0.697; H -1.437 4.170 2.124; H -1.779 2.433 2.147; H 0.638 1.861 2.705; H 0.914 3.612 2.805; H 1.945 2.614 1.778"}}, {"species": "Me2C=CH2", "name": "isobutene", "formula": "C4H8", "smiles": "C=C(C)C", "spin": "singlet"}], "run_times": ["search over shapes, conformers and spins, with the learned potential OrbMol-v2, 3 runs (12 to 49 atoms): 18 to 952 s each on 4 vCPUs (AMD EPYC, Intel Xeon).", "PBE0-D3(BJ) relaxations and vibrations, in the DFT code (49 atoms): 1,146 s on 32 vCPUs (Intel Xeon).", "single points in four functionals, with PBE0's charges and bond orders, in the DFT code, 2 runs (49 atoms): 361 to 549 s each on 32 vCPUs (Intel Xeon).", "PBE0-D3(BJ) relaxations and vibrations, in the DFT code (37 atoms): 710 s on 16 vCPUs (AMD EPYC).", "single points in four functionals, with PBE0's charges and bond orders, in the DFT code (37 atoms): 1,162 s on 16 vCPUs (Intel Xeon).", "PBE0-D3(BJ) relaxations and vibrations, in the DFT code (12 atoms): 16 s on 4 vCPUs (AMD EPYC).", "single points in four functionals, with PBE0's charges and bond orders, in the DFT code (12 atoms): 53 s on 4 vCPUs (AMD EPYC).", "search for the saddle point, with the learned potential OrbMol-v2 (49 atoms): 4,062 s on 4 vCPUs (AMD EPYC).", "PBE0-D3(BJ) saddle search and vibrations, in the DFT code (49 atoms): 2,012 s on 32 vCPUs (AMD EPYC)."]}